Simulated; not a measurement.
{"what": "Modifying a surface, as before an etch: N replaced by 2 O, on bare ZrN(100)", "coverage": "1 exchange in the cell, which is 1.2 per nm², or 1/8 for each (1×1) cell of the unreconstructed face", "series": "The coverage changes, through 1, 2, 4, 6 and 8 in the cell.", "method": "Plane-wave PAW DFT in our DFT code, with a smooth cutoff centred on 570 eV, a shifted 4×4 mesh, a dipole correction, and Gaussian smearing of 0.2 eV, extrapolated to zero. Slabs and gases were relaxed in r²SCAN+rVV10. RPBE and rev-vdW-DF2 are single points on the r²SCAN+rVV10 structures and lattice, and of those only rev-vdW-DF2 has dispersion. The cell keeps the untreated lattice, so a modified layer can be strained. Energies have no zero-point, thermal or spin–orbit terms, and none is a barrier. Each slab's energy had a search for lower electronic states, spin-polarised ones included. Each gas is the lowest of a few shapes, in each functional's own lowest spin, which needn't be the measured ground state.", "starting_surface": "Zr₃₂N₃₂, over 83.8 Å². The slab was cut from the bulk crystal, with 4 atomic layers. The lowest 2 are held at the bulk's places.", "search": "Basin hopping with short anneals, on the learned potentials PET-MAD-XS and PET-MAD-S (1.6), which have no spin, tried 5,473 structures, with the added atoms on the surface, in its bonds and beneath it. The lowest structures on like materials were also tried here, first on a learned potential. The surface's own atoms could move, but none was added or lost beyond the exchange, which fixes only the net composition. A structure didn't count if a molecule had come off, if two like added atoms had bonded, if one lay among the held atoms, or if it stood over 6 Å above the starting top. DFT calculated 7 of them and relaxed 2, with PET-MAD-S choosing the optimiser's steps. DFT ranked them without spin, apart from the few that had a search for lower states. The lowest in this cell needn't be the real surface's form, nor one that it can reach.", "known_errors": "This surface's values haven't been checked against measurements. On elemental metals, r²SCAN+rVV10 overbound 14 measured adatoms by a mean 12% of their bonds (0.41 eV), and RPBE erred by 5%. Against nine measured enthalpies of reactions among main-group gases, the bare electronic energies were off by a mean 2% (0.16 eV) in r²SCAN+rVV10, 8% in RPBE, 5% in rev-vdW-DF2 and 2% in HSE06. Against four of tungsten's fluorides, which also lack spin–orbit coupling, r²SCAN+rVV10 overbound by a mean 7% (0.9 eV). Removal energies haven't been checked against measurements, and aren't etch rates. They can jump by several eV between coverages, with how well the hole heals. Of about 1,600 whose remaining atoms another calculation also reached, a fifth were over 10% lower with the rest in its lowest known form. RPBE's removal energies can be far below the others'. In one test each on Si, TiN and HfO₂, relaxing the slabs in RPBE at its own volume raised them by 1, 5 and 19% (up to 0.65 eV), which closed under a fifth of that difference. A second search, twice as hard and from another seed, ended over 0.05 eV a cell above or below the first in 3 of 78 plain overlayers, and in 33 of 76 rebuilt layers. Those 33 differed by a median 3% of the mean reaction energy (0.04 eV), and four by over 10%. On the same structures and one k-point, VASP differed from our DFT code by a mean 0.7% in both 173 reaction energies (0.01 eV) and 100 removal energies (0.03 eV).", "lowest_structure_in_r²SCAN+rVV10": "The added atoms lie on the surface, and break none of its back bonds.", "reaction_energies_eV (negative is downhill)": [{"reaction": "N(surface) + 2 H₂O(g) → 2 O(surface) + NH₃(g) + 1/2 H₂(g)", "mean_from_the_starting_surface": {"r²SCAN+rVV10": -1.91, "RPBE": -1.27, "rev-vdW-DF2": -1.64}, "methods_on_its_sign": "they agree"}, {"reaction": "N(surface) + O₂(g) → 2 O(surface) + 1/2 N₂(g)", "mean_from_the_starting_surface": {"r²SCAN+rVV10": -5.88, "RPBE": -5.19, "rev-vdW-DF2": -5.65}, "methods_on_its_sign": "they agree"}], "taking_off_an_atom": {"about": "The energy to take one atom of the surface into the gas, alone or with ligands from within 5 Å. PET-MAD-S ranked up to 12 unlike atoms that have enough within that reach, mostly with only their own and the nearest others, and DFT relaxed what the easiest of those left behind. That had no further search, so each value is an upper bound on its reaction's energy in this cell. A lone atom was taken from a modified site. Bonds and moves are net changes, since a like atom can drop into the hole. Only these products were tried.", "from_this_surface": [{"leaves_as": "Zr(g)", "its_unpaired_electrons_in_r²SCAN+rVV10": 4, "energy_eV": {"r²SCAN+rVV10": 8.18, "RPBE": 7.57, "rev-vdW-DF2": 8.8}, "methods_on_the_sign": "they agree", "bonds_cut": {"Zr–N": 4, "Zr–O": 1}, "atoms_tried": 3, "largest_move_of_the_rest_Å": 0.24}, {"leaves_as": "ZrO₂(g)", "its_unpaired_electrons_in_r²SCAN+rVV10": 0, "energy_eV": {"r²SCAN+rVV10": 9.18, "RPBE": 6.91, "rev-vdW-DF2": 8.73}, "methods_on_the_sign": "they agree", "bonds_cut": {"Zr–N": 4, "Zr–O": 6}, "its_ligands": "It had 1 of its 2 ligands, and took 1 from other atoms.", "atoms_tried": 3, "largest_move_of_the_rest_Å": 0.31}, {"leaves_as": "NO(g)", "its_unpaired_electrons_in_r²SCAN+rVV10": 1, "energy_eV": {"r²SCAN+rVV10": 8.77, "RPBE": 7.21, "rev-vdW-DF2": 8.23}, "methods_on_the_sign": "they agree", "bonds_cut": {"Zr–N": 5, "Zr–O": 2}, "its_ligands": "It had none of its 1 ligand, and took 1 from other atoms.", "atoms_tried": 4, "largest_move_of_the_rest_Å": 0.33}], "from_the_starting_surface": [{"leaves_as": "Zr(g)", "its_unpaired_electrons_in_r²SCAN+rVV10": 4, "energy_eV": {"r²SCAN+rVV10": 8.88, "RPBE": 8.31, "rev-vdW-DF2": 9.48}, "methods_on_the_sign": "they agree", "bonds_cut": {"Zr–N": 5}, "atoms_tried": 1, "largest_move_of_the_rest_Å": 0.18}]}, "the_modified_layer": {"about": "All in r²SCAN+rVV10, as means over each group. For the surface's own atoms, two numbers are the values before and after the modification. Bonds are judged by distance. A back bond joins two of the starting surface's atoms, other than H and terminal groups, and counts as broken once it's 25% longer or another atom has gone into it. ICOHP (more negative for a stronger covalent bond, and not a bond energy) and the bond order ICOBI come from our DFT code's own, still provisional projection, and compare only between bonds of the same elements. Bader's charges are left out where their basins are in doubt. Löwdin's depend on the projection, and show only trends.", "added_atoms": [{"atoms": "1 O, bonded to 5 Zr", "height_over_those_Å": 0.22, "Bader_charge_e": -1.44, "Löwdin_charge_e": -0.73, "O–Zr": {"length_Å": 2.324, "range_Å": [2.15, 2.5], "ICOHP_eV": -2.72, "ICOBI": 0.34}}, {"atoms": "1 O, bonded to 2 Zr", "height_over_those_Å": 1.34, "Bader_charge_e": -1.25, "Löwdin_charge_e": -0.7, "O–Zr": {"length_Å": 2.041, "ICOHP_eV": -5.77, "ICOBI": 0.88}}], "lowest_and_highest_added_atom_over_the_starting_top_Å": [-0.28, 1.44], "mean_distance_to_the_nearest_like_added_atom_Å": {"O": 2.48}, "the_surface's_atoms": [{"atoms": "3 Zr, bonded to 1 O of the added atoms", "rise_Å": -0.03, "Bader_charge_e": [1.97, 2.03], "change_of_Löwdin_charge_e": 0.06, "back_bonds_an_atom": {"before": 5.3, "kept": 4.3, "lost_in_the_exchange": 1.0}, "kept_back_bonds": {"to": "N", "length_Å": [2.271, 2.249], "ICOHP_eV": [-3.51, -3.74], "ICOBI": [0.527, 0.566]}}, {"atoms": "2 Zr, bonded to 2 O of the added atoms", "rise_Å": 0.25, "Bader_charge_e": [1.99, 2.22], "change_of_Löwdin_charge_e": 0.22, "back_bonds_an_atom": {"before": 5.0, "kept": 4.0, "lost_in_the_exchange": 1.0}, "kept_back_bonds": {"to": "N", "length_Å": [2.261, 2.31], "ICOHP_eV": [-3.71, -3.34], "ICOBI": [0.587, 0.527]}}], "broken_back_bonds_in_the_cell": 0}, "levels_eV": {"work_function_before_and_after": {"r²SCAN+rVV10": [2.29, 2.81], "RPBE": [2.13, 2.67], "rev-vdW-DF2": [2.72, 3.2]}, "its_change": {"r²SCAN+rVV10": 0.52, "RPBE": 0.54, "rev-vdW-DF2": 0.48}}, "other_structures": {"others_that_r²SCAN+rVV10_relaxed_to_within_0.01_to_0.2_eV_a_cell": 1, "some_with_other_sites_or_bonds (which needn't be the next lowest)": [{"r²SCAN+rVV10_energy_above_this_one_eV_a_cell": 0.17, "added_atoms": "1 O bonded to 1 Zr; 1 O bonded to 5 Zr. Broken bonds of the surface's own: 1."}]}, "structure": {"about": "Relaxed in r²SCAN+rVV10, in Cartesian Å, and without its 32 deepest atoms.", "cell": [[9.154, 0.0, 0.0], [0.0, 9.154, 0.0], [0.0, 0.0, 26.0]], "added": ["O 1.09 5.78 10.35", "O 8.97 7.05 8.63"], "others": ["Zr 2.27 6.76 9.02", "Zr 0.10 4.59 9.02", "N 0.04 2.35 8.97", "N 4.52 6.83 8.97", "N 6.86 0.00 8.93", "N 6.94 4.63 8.92", "N 2.24 9.08 8.92", "N 4.60 2.27 8.91", "Zr 4.57 9.15 8.77", "Zr 6.87 2.30 8.77", "Zr 6.75 6.89 8.76", "Zr 9.13 0.12 8.76", "Zr 2.34 2.26 8.75", "Zr 4.61 4.53 8.75", "N 2.43 4.43 8.70", "N 2.27 6.85 6.71", "N 0.01 4.60 6.71", "N 9.15 0.01 6.61", "N 6.86 6.87 6.61", "N 2.30 2.28 6.60", "N 4.59 4.56 6.60", "N 4.56 9.15 6.60", "N 6.87 2.30 6.60", "Zr 4.54 6.86 6.59", "Zr 0.01 2.32 6.59", "Zr 6.91 4.59 6.58", "Zr 2.27 9.11 6.58", "Zr 6.86 0.01 6.58", "Zr 4.59 2.27 6.56", "Zr 2.26 4.60 6.55", "Zr 0.01 6.86 6.51"]}, "run_times": ["r²SCAN+rVV10 relaxation of the starting surface in our DFT code, with other functionals' single points (64 atoms): 1,320 s on 16 vCPUs (AMD EPYC).", "r²SCAN+rVV10 relaxations of a gas in our DFT code, with other functionals' single points, 8 runs (1 to 4 atoms): 29 to 800 s each on 8 vCPUs (AMD EPYC, AMD EPYC 9755, Intel Xeon).", "relaxations with the treatment undone, on the learned potential PET-MAD-S (1.6): 49 s on 32 vCPUs (Intel Xeon 6975P-C).", "r²SCAN+rVV10 relaxations of the surfaces that products leave behind, in our DFT code, with other functionals' single points, 2 runs (62 to 63 atoms): 654 to 1,901 s each on 32 vCPUs (AMD EPYC, Intel Xeon).", "basin hopping on the learned potentials PET-MAD-XS and PET-MAD-S (1.6), 2 runs (65 atoms): 580 to 612 s each on 16 vCPUs (Intel Xeon).", "r²SCAN+rVV10 relaxations of a coverage's candidates in our DFT code, with other functionals' single points (65 atoms): 1,026 s on 32 vCPUs (AMD EPYC).", "relaxations with a learned potential, and not DFT (65 atoms): 1 s on one shared H100."]}